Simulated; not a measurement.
{"material": "amorphous SiO₂/largely crystalline HfO₂ with an oxide layer of 75% Sn and 25% Nb", "family": "dipole layers between amorphous silica and largely crystalline hafnia", "design": {"dopant": "Sn", "codopant": "Nb", "share": 25}, "added_cations_1e14_per_cm2": {"Nb": 1.81, "Sn": 5.44}, "method": "Learned potentials made this structure. NEP89 quenched the two films, and PET-MAD relaxed them, and then, with every mass set to 25 u, melted the middle of the stack at 5000 K, held it at 3200 K for 4.5 ps, cooled it to 1400 K in 9 ps and then to 100 K, and relaxed it. r²SCAN at 500 eV (PAW, Γ point, dipole correction) then relaxed it for up to 12 steps, towards 0.12 eV/Å. Atoms tagged 0 stayed where the potentials put them, and those tagged 2 moved as one body. The undoped stacks' and crystalline oxides' values were calculated beforehand in the DFT code, with the same PAW files. A threshold shift is the vacuum step of a blank, which is the same stack with a layer of HfO₂, less this stack's.", "check_against_measurements": "This method missed its check: for six elements, differences between mean shifts were 0.32 V off, where 0.25 was allowed and predicting no change gives 0.44. That supports a large change's direction, and not its size. The other quantities are unchecked. No measured shift was compared for Nb. No measured shift was compared for Sn.", "limits": "There is no silicon channel, gate metal or fixed charge, and the layer was put at the interface by hand. The potentials have no explicit long-range electrostatics. PET-MAD's energies favour large dipoles more than r²SCAN's do, so it probably exaggerates differences between layers. The slab's free faces can set its gap. The melt's height is fixed by an assumed volume for each oxide, which the added thickness mostly repeats.", "note": "This is one small glass. Its step scatters from glass to glass by 0.6 to 1.2 V, depending on the layer, so only the mean of many is a prediction. A state's shares are as the DFT code divides it among the atoms, and another division would give other shares.", "zero_of_the_shifts": "The blank only adds HfO₂ to HfO₂, which should shift nothing, yet its vacuum step lies 0.26 ± 0.05 V from that of the stack with no layer, for an unknown cause. So the zero of these shifts is unsure by about that much, and those from the blank were mostly more negative than the measured ones. This layer's mean shift is negative from the blank and positive from the stack with no layer, so the calculation doesn't show which way it moves a threshold.", "threshold_shift_of_all_cells_V": {"mean": -0.129, "standard_error": 0.076, "cells": 112, "mean_from_the_stack_with_no_layer": 0.129}, "r2SCAN": {"vacuum_step_hafnia_less_silica_eV": -1.643, "slab_gap_eV": 3.01, "highest_filled_state_shares": {"O": 0.96, "Si": 0.01, "Hf": 0.02, "Sn": 0.01, "Nb": 0.01}, "lowest_empty_state_shares": {"O": 0.56, "Si": 0.03, "Hf": 0.03, "Sn": 0.35, "Nb": 0.03}, "threshold_shift_V": -0.218, "largest_force_left_eV_per_angstrom": 0.199, "dopants": {"Nb": {"effective_coordination_number": 4.41, "oxygen_bond_angstrom": 1.914, "share_of_its_oxygens_on_Si": 0.0, "share_of_its_oxygens_on_Hf": 0.7}, "Sn": {"effective_coordination_number": 5.17, "oxygen_bond_angstrom": 2.047, "share_of_its_oxygens_on_Si": 0.41, "share_of_its_oxygens_on_Hf": 0.44}}, "Si_O_Si_bridges": 43, "oxygens_on_one_Si": 10, "O_O_bonds": 0}, "structure_from_the_learned_potentials": {"cell_angstrom": [10.5, 10.5, 29.0], "elements": "O O O O Si O Si O O O O O Si O O Si Si Si O Si Si O O O Si O Si O O Si O O O Si O O O O O Si Si O O Si O O O O O Si Si O O O O O O Si Si O Si O O O Si Si O O Si O O Si O Hf Hf O O O O O O O O O O O O Hf O O Hf Hf O O O Hf Hf O O Hf O Hf Hf O Hf Hf Hf Hf O O Hf O Hf O O O O O O O O O O Hf O O O O Hf Hf Hf Hf O O O O Hf O Hf O O Hf O O Sn O O Sn O O Sn Nb Sn O Sn O O O O O Sn O O O O O O O Nb", "tags": "0100111100100001010001101111000100100000111011001000101111110001101011012121122222111221122212221112111211211122221211112111212221121222222121111111111111111111111111111", "positions_angstrom": [[7.958, 3.794, 7.391], [6.326, 9.115, 9.826], [5.118, 6.359, 5.09], [9.864, 5.05, 5.84], [3.065, 9.356, 9.38], [0.672, 3.053, 9.431], [3.386, 4.135, 10.765], [7.69, 9.493, 11.937], [9.252, 0.925, 7.542], [0.346, 1.408, 5.409], [4.538, 3.147, 11.284], [6.62, 9.999, 7.404], [1.799, 3.466, 8.353], [5.679, 4.941, 7.179], [5.818, 0.955, 5.232], [0.55, 7.863, 11.658], [1.825, 1.175, 6.086], [4.512, 7.706, 14.277], [1.164, 7.209, 6.297], [4.845, 2.131, 5.782], [5.746, 4.946, 5.547], [6.412, 3.422, 9.458], [6.17, 1.187, 11.164], [1.703, 10.051, 6.092], [0.588, 3.173, 11.046], [4.484, 7.736, 12.636], [9.795, 6.446, 14.129], [7.053, 3.728, 11.951], [5.318, 7.782, 7.42], [0.31, 5.913, 6.871], [3.46, 8.271, 5.746], [9.824, 4.048, 11.42], [8.858, 8.914, 8.571], [5.643, 9.071, 8.354], [3.634, 8.049, 10.14], [2.117, 8.838, 8.171], [7.311, 4.863, 5.082], [4.976, 3.59, 5.03], [1.847, 2.175, 7.374], [2.095, 8.552, 6.572], [9.344, 7.433, 9.181], [0.483, 9.466, 11.967], [8.112, 0.585, 9.831], [9.296, 1.217, 5.912], [10.025, 6.928, 12.512], [3.159, 3.848, 9.152], [4.357, 10.012, 8.671], [9.771, 6.56, 7.897], [8.326, 6.513, 10.022], [6.4, 3.652, 7.863], [5.002, 7.804, 5.82], [8.697, 2.614, 5.336], [0.18, 7.671, 10.101], [8.28, 0.032, 5.363], [0.123, 0.075, 9.539], [5.19, 0.702, 16.666], [3.87, 5.649, 11.047], [9.194, 10.478, 8.83], [7.019, 10.315, 10.75], [2.001, 7.278, 12.013], [6.719, 10.214, 5.767], [3.318, 1.574, 5.509], [5.481, 2.404, 7.292], [7.742, 1.134, 17.03], [0.888, 0.179, 10.942], [8.514, 4.124, 5.894], [2.425, 10.388, 10.446], [6.064, 8.851, 5.142], [6.097, 2.823, 10.963], [6.023, 7.615, 14.809], [1.253, 4.799, 7.604], [3.523, 7.162, 11.479], [6.186, 2.446, 22.146], [8.664, 9.33, 19.831], [7.65, 2.443, 23.539], [1.948, 5.684, 17.975], [9.992, 4.277, 20.32], [0.932, 5.946, 22.149], [0.933, 9.45, 22.146], [0.935, 2.449, 22.156], [8.908, 9.459, 21.948], [3.697, 7.7, 23.905], [9.971, 0.742, 20.23], [7.515, 0.497, 20.101], [4.638, 6.021, 18.312], [6.503, 4.192, 23.968], [3.66, 9.46, 21.95], [6.665, 1.17, 15.294], [4.111, 2.879, 18.134], [3.695, 4.198, 23.916], [5.073, 7.694, 22.439], [7.655, 5.943, 23.538], [2.862, 4.037, 15.795], [1.258, 7.699, 23.958], [8.911, 2.447, 21.957], [5.067, 0.696, 22.438], [5.905, 4.28, 18.518], [4.596, 9.152, 18.125], [2.009, 7.892, 16.67], [10.317, 0.699, 22.441], [4.785, 0.587, 20.094], [6.04, 7.586, 18.718], [3.405, 9.517, 19.854], [6.508, 7.694, 23.964], [3.325, 5.898, 19.801], [6.179, 0.463, 18.441], [7.655, 9.448, 23.535], [3.158, 2.516, 19.85], [8.136, 2.604, 14.93], [2.127, 4.282, 20.05], [2.405, 5.946, 23.535], [6.182, 9.445, 22.149], [2.404, 2.447, 23.543], [8.943, 4.198, 23.912], [7.089, 6.596, 12.553], [1.251, 0.696, 23.967], [5.112, 2.345, 14.576], [2.814, 1.159, 16.083], [10.099, 9.342, 18.365], [7.469, 7.635, 20.203], [8.942, 0.696, 23.913], [10.044, 7.692, 20.332], [4.683, 4.228, 20.295], [8.625, 5.951, 19.839], [6.5, 0.696, 23.964], [10.476, 3.839, 16.536], [3.693, 0.699, 23.912], [1.254, 4.2, 23.97], [10.32, 7.699, 22.436], [8.249, 2.426, 20.0], [0.81, 7.69, 18.379], [10.319, 4.196, 22.444], [7.216, 9.205, 18.284], [8.91, 5.949, 21.952], [8.947, 7.7, 23.905], [3.662, 5.944, 21.952], [2.404, 9.451, 23.533], [3.66, 2.451, 21.957], [5.067, 4.192, 22.443], [8.981, 7.711, 14.703], [6.184, 5.942, 22.153], [0.527, 4.211, 18.54], [4.773, 7.728, 20.331], [5.856, 3.754, 16.552], [7.442, 8.33, 13.564], [7.147, 10.084, 14.443], [0.667, 6.106, 14.838], [3.323, 9.74, 16.513], [6.534, 2.396, 18.905], [3.838, 9.109, 14.759], [2.267, 5.972, 15.945], [4.01, 2.641, 16.129], [0.678, 0.634, 18.606], [1.518, 2.429, 18.532], [6.755, 4.449, 14.408], [2.134, 9.818, 18.167], [2.234, 0.672, 20.209], [9.99, 6.105, 18.32], [1.984, 3.879, 11.531], [0.014, 0.967, 16.643], [8.372, 5.359, 11.702], [8.873, 5.124, 13.83], [2.24, 7.689, 19.798], [3.752, 6.379, 14.77], [0.635, 1.624, 11.619], [7.424, 4.305, 20.106], [7.176, 5.968, 18.261], [9.306, 2.799, 18.376], [9.347, 2.353, 16.454]]}, "structure_after_r2SCAN": {"cell_angstrom": [10.5, 10.5, 29.0], "elements": "O O O O Si O Si O O O O O Si O O Si Si Si O Si Si O O O Si O Si O O Si O O O Si O O O O O Si Si O O Si O O O O O Si Si O O O O O O Si Si O Si O O O Si Si O O Si O O Si O Hf Hf O O O O O O O O O O O O Hf O O Hf Hf O O O Hf Hf O O Hf O Hf Hf O Hf Hf Hf Hf O O Hf O Hf O O O O O O O O O O Hf O O O O Hf Hf Hf Hf O O O O Hf O Hf O O Hf O O Sn O O Sn O O Sn Nb Sn O Sn O O O O O Sn O O O O O O O Nb", "tags": "0100111100100001010001101111000100100000111011001000101111110001101011012121122222111221122212221112111211211122221211112111212221121222222121111111111111111111111111111", "positions_angstrom": [[7.958, 3.794, 7.391], [6.319, 9.108, 9.824], [5.118, 6.359, 5.09], [9.864, 5.05, 5.84], [3.073, 9.329, 9.36], [0.673, 3.056, 9.437], [3.376, 4.132, 10.778], [7.669, 9.323, 11.882], [9.252, 0.925, 7.542], [0.346, 1.408, 5.409], [4.529, 3.116, 11.259], [6.62, 9.999, 7.404], [1.799, 3.466, 8.353], [5.679, 4.941, 7.179], [5.818, 0.955, 5.232], [0.521, 7.871, 11.62], [1.825, 1.175, 6.086], [4.373, 8.05, 14.048], [1.164, 7.209, 6.297], [4.845, 2.131, 5.782], [5.746, 4.946, 5.547], [6.444, 3.416, 9.476], [6.225, 1.174, 11.211], [1.703, 10.051, 6.092], [0.59, 3.155, 11.046], [4.506, 7.955, 12.422], [9.685, 6.55, 14.061], [7.003, 3.764, 11.985], [5.318, 7.782, 7.42], [0.31, 5.913, 6.871], [3.46, 8.271, 5.746], [9.802, 4.018, 11.428], [8.858, 8.914, 8.571], [5.643, 9.071, 8.354], [3.606, 7.95, 10.014], [2.117, 8.838, 8.171], [7.311, 4.863, 5.082], [4.976, 3.59, 5.03], [1.847, 2.175, 7.374], [2.095, 8.552, 6.572], [9.334, 7.439, 9.164], [0.439, 9.463, 11.945], [8.167, 0.54, 9.889], [9.296, 1.217, 5.912], [9.896, 6.977, 12.431], [3.147, 3.866, 9.172], [4.357, 10.012, 8.671], [9.771, 6.56, 7.897], [8.281, 6.556, 10.056], [6.4, 3.652, 7.863], [5.002, 7.804, 5.82], [8.697, 2.614, 5.336], [0.174, 7.646, 10.07], [8.28, 0.032, 5.363], [0.166, 0.068, 9.509], [5.106, 1.244, 16.238], [3.877, 5.632, 11.132], [9.222, 10.475, 8.824], [7.029, 10.277, 10.746], [1.977, 7.289, 11.964], [6.719, 10.214, 5.767], [3.318, 1.574, 5.509], [5.481, 2.404, 7.292], [7.686, 1.532, 16.63], [0.906, 0.161, 10.927], [8.514, 4.124, 5.894], [2.444, 10.317, 10.479], [6.064, 8.851, 5.142], [6.085, 2.803, 10.957], [5.808, 7.91, 14.768], [1.253, 4.799, 7.604], [3.503, 7.176, 11.411], [5.951, 2.959, 21.76], [8.459, 9.871, 19.457], [7.416, 2.956, 23.152], [1.792, 6.13, 17.673], [9.741, 4.735, 19.925], [0.698, 6.459, 21.763], [0.698, 9.963, 21.76], [0.701, 2.962, 21.77], [8.674, 9.972, 21.562], [3.462, 8.213, 23.519], [9.766, 1.232, 19.873], [7.297, 1.058, 19.715], [4.448, 6.531, 17.899], [6.268, 4.704, 23.582], [3.425, 9.973, 21.563], [6.635, 1.425, 14.936], [4.046, 3.395, 17.614], [3.46, 4.711, 23.529], [4.838, 8.207, 22.053], [7.421, 6.456, 23.151], [2.788, 4.432, 15.43], [1.023, 8.212, 23.572], [8.676, 2.96, 21.57], [4.832, 1.209, 22.052], [5.796, 4.855, 18.057], [4.402, 9.676, 17.708], [1.884, 8.352, 16.34], [10.082, 1.212, 22.054], [4.562, 1.165, 19.646], [5.852, 8.128, 18.328], [3.198, 10.018, 19.47], [6.274, 8.207, 23.578], [3.148, 6.382, 19.431], [5.996, 1.006, 18.082], [7.421, 9.96, 23.149], [3.045, 3.004, 19.442], [8.033, 2.893, 14.51], [1.951, 4.739, 19.702], [2.17, 6.459, 23.149], [5.948, 9.958, 21.763], [2.169, 2.96, 23.157], [8.708, 4.711, 23.526], [6.86, 6.267, 12.8], [1.017, 1.209, 23.581], [5.284, 2.973, 14.206], [2.75, 1.559, 15.522], [9.936, 9.861, 18.007], [7.263, 8.174, 19.822], [8.708, 1.208, 23.527], [9.835, 8.197, 19.918], [4.506, 4.711, 19.844], [8.424, 6.491, 19.459], [6.265, 1.209, 23.578], [10.286, 4.277, 16.203], [3.459, 1.212, 23.525], [1.02, 4.713, 23.584], [10.086, 8.212, 22.05], [8.078, 2.971, 19.607], [0.568, 8.169, 18.047], [10.084, 4.708, 22.058], [7.02, 9.751, 17.915], [8.675, 6.462, 21.566], [8.713, 8.213, 23.519], [3.428, 6.457, 21.566], [2.17, 9.964, 23.147], [3.426, 2.964, 21.571], [4.833, 4.705, 22.057], [8.795, 7.75, 14.655], [5.949, 6.455, 21.767], [0.358, 4.648, 18.216], [4.56, 8.248, 19.927], [5.999, 4.62, 15.978], [7.289, 8.404, 13.579], [7.091, 10.252, 14.249], [0.599, 6.393, 14.702], [3.076, 10.114, 16.124], [6.455, 2.955, 18.346], [3.722, 9.494, 14.405], [2.218, 6.374, 15.738], [3.897, 3.014, 15.707], [0.511, 1.156, 18.289], [1.453, 2.908, 18.101], [6.748, 4.55, 14.1], [1.987, 10.398, 17.772], [2.032, 1.181, 19.854], [9.832, 6.553, 17.963], [1.978, 3.862, 11.55], [-0.019, 1.404, 16.249], [8.383, 5.368, 11.651], [8.845, 5.167, 13.8], [2.048, 8.203, 19.392], [3.559, 6.741, 14.434], [0.642, 1.606, 11.61], [7.207, 4.84, 19.666], [7.023, 6.548, 17.869], [9.266, 3.111, 18.031], [9.271, 2.734, 16.076]]}, "run_times": ["melt and quench of 2 cells with the learned potential PET-MAD, 64 runs (169 atoms): 3,264 to 5,570 s each on 4 vCPUs (AMD EPYC, Intel Xeon).", "r²SCAN relaxation, 126 runs (169 atoms): 157 to 1,310 s each on 16 vCPUs (AMD EPYC, Intel Xeon).", "HSE06 single point, 3 runs (169 atoms): 434 to 859 s each on 16 vCPUs (AMD EPYC, Intel Xeon)."]}